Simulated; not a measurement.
{"formula": "LaGaI4", "space_group": "C2/m", "property": "band gap", "method": {"name": "HSE06, without phonons or spin–orbit coupling, but for the values that name the coupling", "program": "dft", "known_error": "In our tests on 31 oxides and halides of Zn, Cd, Ga, In, Ge, Sn or Sb, HSE06's gap was nearly always narrower than the measured one, by 0.55 eV on average."}, "notes": ["The change that spin–orbit coupling makes to the gap is from HSE06 made self-consistent with it.", "Coordinates of k are in the reciprocal axes of the conventional cell."], "values": {"band_gap_eV": 2.13, "gap_type": "direct", "valence_top_at": "zone-boundary point k = (0, 0, 0.5)", "conduction_bottom_at": "zone-boundary point k = (0, 0, 0.5)", "least_direct_gap_eV": 2.13, "band_gap_with_spin_orbit_eV": 2.06, "least_direct_gap_with_spin_orbit_eV": 2.06}, "structure": {"cell": {"a": 15.832, "b": 4.634, "c": 8.079, "beta": 120.02}, "sites": [["La", "2a", 0, 0, 0], ["Ga", "2d", 0, 0.5, 0.5], ["I", "4i", 0.1263, 0, 0.8043], ["I", "4i", 0.3682, 0, 0.7099]], "relaxed_in": "r²SCAN+rVV10", "starting_structure": "a calculated one from the Alexandria database"}, "ground_state": {"method": "r²SCAN+rVV10", "program": "dft", "energy_above_hull_meV_per_atom": 93, "band_gap_eV": 1.78, "band_gap_with_spin_orbit_eV": 1.71, "magnetic_order": "none"}, "notes_on_the_results": {"notes": ["The conduction bands are as low at the zone-boundary point k = (1, 0, 0), to within 0.01 eV."]}, "run_times": {"this_property": ["HSE06 single point with band energies, 2 runs (6 atoms): 11 s (45 k-points, bands at 8 k-points) and 15 s (16 k-points, bands at 1 k-point) on 16 vCPUs (Intel Xeon).", "HSE06+SOC single point with band energies (6 atoms, 16 k-points, bands at 1 k-point): 52 s on 16 vCPUs (Intel Xeon).", "Together these used 21 vCPU-minutes."]}}